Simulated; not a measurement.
{"formula": "ZrAu6Al2", "space_group": "P-3m1", "property": "optical response and colour of a metal", "method": {"name": "r²SCAN", "program": "dft", "known_error": "In our tests on 21 metals, its reflectance near 633 nm missed the measured one by 4 percentage points in the median, but by 19 to 28 in copper, TiN and AuAl₂, and in an earlier test by 38 in VN."}, "notes": ["The spectrum is that of independent particles, without local fields or spin–orbit coupling. The free electrons' damping isn't calculated, but taken as 0.1 eV. The transitions between bands are smeared by 0.1 eV, and their lifetimes, which would smooth peaks and dips, are left out.", "A reflectance is a flat surface's at normal incidence, and the colour is that of its mirror reflection in daylight. They and ε are means over polarisations. The film is free-standing and has that mean ε, and the sunlight is AM1.5G. The sphere is far smaller than the wavelength, and a value for a range is a mean over photon energy.", "r²SCAN puts the filled d bands of Au too high, so any transitions from them begin too low, in a true metal by some tenths of an eV.", "The lowest plasmon is taken as the first energy at which ε₁ rises through zero with an ε₂ under 2, or under 5 if that zero is sharp. The strongest peak of energy loss can lie far higher. Over 8 eV ε₁ often grazes zero, so the plasmon can be many eV wide, and another zero could have counted. Its energy hasn't been tested against measurement."], "values": {"unscreened_plasma_energy_of_free_electrons_eV": 4.73, "least_unscreened_plasma_energy_over_polarisations_eV": 3.59, "polarisation_of_plasmon_and_onset": "across c", "lowest_plasmon_eV": 12.02, "interband_onset_eV": null, "reflectance_percent": {"450 nm": 51, "550 nm": 52, "633 nm": 54, "650 nm": 56}, "permittivity_at_633_nm": {"ε1": -3.8, "ε2": 15}, "interband_ε2": {"0.5 eV": 75, "0.75 eV": 48, "1 eV": 36, "1.25 eV": 29, "1.5 eV": 25, "2 eV": 14, "3 eV": 12, "5 eV": 6.5}, "plasmonic_quality_−ε1/ε2_at_633_nm": 0.26, "colour_CIELAB": {"L*": 77, "a*": 2, "b*": 1, "C*": 2}, "sunlight_absorbed_by_an_opaque_piece_percent": 38, "daylight_through_a_10_nm_film_percent": 29, "width_of_hyperbolic_range_eV": 0.0, "absorption_of_a_small_sphere_in_water_um2_per_um3": {"400 to 700 nm": 18, "700 to 1350 nm": 5.3}, "mean_interband_ε2_from_800_to_2500_nm": 40}, "structure": {"cell": {"a": 4.524, "c": 9.051}, "sites": [["Zr", "1a", 0, 0, 0], ["Au", "2c", 0, 0, 0.3224], ["Au", "2d", "1/3", "2/3", 0.1479], ["Au", "2d", "1/3", "2/3", 0.5262], ["Al", "2d", "1/3", "2/3", 0.8073]], "relaxed_in": "r²SCAN", "starting_structure": "a calculated one from the Alexandria database"}, "ground_state": {"method": "r²SCAN", "program": "dft", "energy_above_hull_meV_per_atom": 97, "magnetic_order": "none"}, "notes_on_the_results": {"notes": ["The free electrons' plasma energy is 4.73 eV (5.2 across c and 3.6 along c). The plasmon is given for light polarised across c, where the crystal conducts best. That polarisation's ε₁ first rises through zero at 1.98 eV, but with an ε₂ of 14 that is too damped to count as a plasmon. The lowest zero that is sharp, or has little loss, is the plasmon at 12.02 eV.", "For light polarised across c, the ε₂ of the transitions between bands is already over 1 at 0.3 eV, the lowest energy that is looked at, so no onset is given. A clear window, in which it stays under 1 just above the plasmon, is looked for only where the plasmon lies under 5 eV.", "At 633 nm, by axis, ε is −0.50 + 13i across c and −10 + 17i along c. Depending on the polarisation, it reflects 48% across c and 66% along c, a contrast of 18 points.", "The absorption of a small sphere of it in water has no strong, clear peak between 0.5 and 5 eV, but rises to 78 μm² per μm³ by 5 eV. The sphere's plasmon needs ε₁ near −3.5 and a small ε₂.", "From 1.99 eV to 2.69 eV, ε₁ is negative for one polarisation and positive for another, and that is the widest of several such stretches. But to count as hyperbolic it has to be larger in size than ε₂ in both, and no such range is 0.05 eV wide. Within that stretch it comes nearest at 2.52 eV, where ε is 2.8 + 15i across c and −4.9 + 12i along c."]}, "run_times": {"this_property": ["r²SCAN single point with independent-particle optics (9 atoms, 450 k-points, 120 bands, k·p interpolation between the k-points): 1.8 min on 4 vCPUs (Intel Xeon)."]}}